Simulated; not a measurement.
{"formula": "V3S", "space_group": "I-42m", "property": "pair of antisites", "of": {"defect": "S and V on each other's sites", "charge": 0}, "method": {"name": "r²SCAN supercell, relaxed in a fixed cell", "program": "dft", "known_error": "It wasn't checked against measurement; in seven tests a larger cell changed it by up to 0.34 eV, and may change it by more where the two atoms aren't neighbours or leave their sites."}, "notes": ["Two nearby atoms of unlike elements, from among S and V, were exchanged in a supercell of 48 atoms that repeats every 9.4 Å, and all atoms were relaxed in the fixed cell.", "An element's sites are numbered in the order in which the structure lists them.", "The remaining notes are on the crystal's structure and ground state.", "A real form can lie above another if it is made at high pressure or temperature. DFT can also misrank two forms, as r²SCAN puts rutile above anatase, and hcp Co above bcc."], "values": {"energy_to_exchange_two_nearby_atoms_eV": 2.86}, "structure": {"cell": {"a": 9.399, "c": 4.523}, "sites": [["V", "8f", 0.3578, 0, 0], ["V", "8i", 0.0914, 0.0914, 0.2381], ["V", "8i", 0.2001, 0.2001, 0.7403], ["S", "8g", 0.2882, 0, 0.5]], "relaxed_in": "r²SCAN", "starting_structure": "a measured one from the Crystallography Open Database"}, "ground_state": {"method": "r²SCAN", "program": "dft", "energy_above_hull_meV_per_atom": 43, "magnetic_order": "none"}, "notes_on_the_results": {"notes": ["The cheapest pair is S–V2 (2.36 Å), whose exchange takes 2.86 eV.", "The mean distance to the atoms that were nearest to each site goes from 2.36 to 2.52 Å with V on S's site (7 V and 1 S, which end at 2.27 to 2.86 Å) and from 2.38 to 2.54 Å with S on V2's site (2 V and 1 S, which end at 2.27 to 2.88 Å). The distances that shorten by 0.4 Å or more, to under 3.6 Å, are 1 V–V from 3.86 to 3.05 Å, 1 S–V from 3.06 to 2.65 Å, 1 V–V from 3.86 to 3.37 Å, 1 S–V from 3.83 to 3.41 Å and 2 S–S from 3.91 to 3.37 Å. One S atom moves by 0.7 Å.", "A learned potential (PET-OMat) gave DFT its first guesses, and found no other low minimum by pushing the atoms around this pair, leaving aside any in which it goes back. Also relaxed: S–V3 (2.32 Å), 0.16 eV higher; S–V1 (2.35 Å), 0.23 eV higher. That comparison is only on the relaxation's coarser k-points. A further pair was relaxed only with that potential, which puts S–V1 (2.40 Å) higher, though it can misrank them. The relaxation kept any symmetry that the pair has, which may be all that stops its atoms from going back.", "The remaining notes are on the crystal's structure and ground state.", "Another structure of this formula, one from the Materials Project in space group P4_2/nbc, lies 12 meV per atom below the crystal."]}, "run_times": {"this_property": ["The learned potential PET-OMat, relaxations of a supercell with an antisite pair (48 atoms, 4 defect positions): 29 s on 16 vCPUs (Intel Xeon).", "r²SCAN relaxation in a fixed cell, 4 runs (48 atoms, 3×3×3 k-mesh): from 70 s (6 steps) to 1.8 min (8 steps) on 16 vCPUs (AMD EPYC), summing to 5.6 min.", "r²SCAN single point, 8 runs: from 17 s (16 atoms, 648 k-points) to 4.0 min (48 atoms, 6×6×6 k-mesh) on 16 vCPUs (AMD EPYC), summing to 16 min.", "r²SCAN single point (16 atoms, 81 k-points): 15 s on 4 vCPUs (AMD EPYC).", "Together these used 5.9 vCPU-hours.", "Its runs, timed or not, include those on the perfect crystal."]}}